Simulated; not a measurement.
{"formula": "Tb2Cu2In", "space_group": "P4/mbm", "property": "optical response and colour of a metal", "method": {"name": "r²SCAN", "program": "our DFT code", "known_error": "In our tests on 21 metals, its reflectance near 633 nm missed the measured one by 4 percentage points in the median, but by 19 to 28 in copper, TiN and AuAl₂, and in an earlier test by 38 in VN."}, "notes": ["The spectrum is that of independent particles, without local fields or spin–orbit coupling. The free electrons' damping isn't calculated, but taken as 0.1 eV. The transitions between bands are smeared by 0.1 eV, and their lifetimes, which would smooth peaks and dips, are left out.", "A reflectance is a flat surface's at normal incidence, and the colour is that of its mirror reflection in daylight. They and ε are means over polarisations. The film is free-standing and has that mean ε, and the sunlight is AM1.5G. The sphere is far smaller than the wavelength, and a value for a range is a mean over photon energy. The dip is the lowest clear local minimum from 390 to 750 nm, and its place is only rough.", "r²SCAN puts the filled d bands of Cu too high, so any transitions from them begin too low, in a true metal by some tenths of an eV. The 4f electrons of Tb are held in the core, so every transition from or to them is missing.", "The lowest plasmon is taken as the first energy at which ε₁ rises through zero with an ε₂ under 2, or under 5 if that zero is sharp. The strongest peak of energy loss can lie far higher. Over 8 eV ε₁ often grazes zero, so the plasmon can be many eV wide, and another zero could have counted. Its energy hasn't been tested against measurement.", "The remaining notes are on the crystal's structure and ground state.", "Tb is calculated as trivalent, with its 4f electrons held in the core, so their moment and levels are left out. Its PAW file is pslibrary's, regenerated with an added f projector that was set by agreement with VASP."], "structure": {"cell": {"a": 7.516, "c": 3.723}, "sites": [["Tb", "4g", 0.1739, 0.6739, 0], ["Cu", "4h", 0.3808, 0.8808, 0.5], ["In", "2b", 0, 0, 0.5]], "relaxed_in": "r²SCAN", "starting_structure": "a calculated one from the Materials Project"}, "values": {"unscreened_plasma_energy_of_free_electrons_eV": 3.85, "least_unscreened_plasma_energy_over_polarisations_eV": 3.25, "polarisation_of_plasmon_and_onset": "along c", "lowest_plasmon_eV": 13.31, "interband_onset_eV": null, "reflectance_percent": {"450 nm": 46, "550 nm": 44, "633 nm": 52, "650 nm": 53}, "permittivity_at_633_nm": {"ε1": -2.1, "ε2": 15}, "dip_in_reflectance": {"wavelength_nm": 530, "reflectance_percent": 43}, "interband_ε2": {"0.5 eV": 58, "0.75 eV": 33, "1 eV": 38, "1.25 eV": 27, "1.5 eV": 19, "2 eV": 15, "3 eV": 12, "5 eV": 6.0}, "plasmonic_quality_−ε1/ε2_at_633_nm": 0.14, "colour_CIELAB": {"L*": 74, "a*": 5, "b*": 0, "C*": 5}, "sunlight_absorbed_by_an_opaque_piece_percent": 42, "daylight_through_a_10_nm_film_percent": 33, "width_of_hyperbolic_range_eV": 0.0, "absorption_of_a_small_sphere_in_water_um2_per_um3": {"400 to 700 nm": 19, "700 to 1350 nm": 6.1}, "mean_interband_ε2_from_800_to_2500_nm": 33}, "ground_state": {"method": "r²SCAN", "program": "our DFT code", "energy_above_hull_meV_per_atom": 0, "magnetic_order_without_4f_moments": "none"}, "notes_on_the_results": {"notes": ["The free electrons' plasma energy is 3.85 eV (3.2 across c and 4.8 along c). The plasmon is given for light polarised along c, where the crystal conducts best. That polarisation's ε₁ first rises through zero at 2.12 eV, but with an ε₂ of 6.5 that is too damped to count as a plasmon. The lowest zero that is sharp, or has little loss, is the plasmon at 13.31 eV.", "For light polarised along c, the ε₂ of the transitions between bands is already over 1 at 0.3 eV, the lowest energy that is looked at, so no onset is given. A clear window, in which it stays under 1 just above the plasmon, is looked for only where the plasmon lies under 5 eV.", "At 633 nm, depending on the polarisation, it reflects 55% across c and 47% along c, a contrast of 7 points by the unrounded values.", "Between 0.5 and 5 eV, a small sphere of it in water absorbs with its most prominent peak at 2.12 eV, where its cross-section for each volume is 18 μm² per μm³ and ε is 0.09 + 6.5i for the polarisation that absorbs most. By 5 eV that cross-section has risen further, to 86. The sphere's plasmon needs ε₁ near −3.5 and a small ε₂.", "From 2.12 eV to 3.43 eV, ε₁ is negative for one polarisation and positive for another, and that is the widest of several such stretches. But to count as hyperbolic it has to be larger in size than ε₂ in both, and no such range is 0.05 eV wide. Within that stretch it comes nearest at 2.63 eV, where ε is −2.7 + 13i across c and 3.0 + 14i along c."]}, "run_times": {"this_property": ["Our DFT code, r²SCAN single point with independent-particle optics (10 atoms, 256 k-points, 81 empty bands): 23 min on 4 vCPUs (AMD EPYC)."]}}